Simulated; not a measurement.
{"formula": "AgGaTe2", "space_group": "I-42d", "property": "a calculation that gave no result", "of": {"calculation": "band gap's change with temperature"}, "method": {"name": "the non-adiabatic theory of Allen, Heine and Cardona, with r²SCAN's electrons and harmonic phonons from displaced atoms in a supercell", "program": "dft"}, "notes": ["The remaining notes are on the crystal's structure and ground state.", "r²SCAN+rVV10 puts Cu's and Ag's filled d levels too high, so such a compound's gap is typically 0.6 to 1.1 eV too narrow, and can close.", "With spin–orbit coupling a gap in r²SCAN+rVV10 is usually too narrow, so it needn't be nearer the real one than the gap without."], "caution": "The crystal's structure or ground state is in some doubt; see the notes after the results.", "structure": {"cell": {"a": 6.327, "c": 12.05}, "sites": [["Ag", "4a", 0, 0, 0], ["Ga", "4b", 0, 0, 0.5], ["Te", "8d", 0.2684, 0.25, 0.125]], "relaxed_in": "r²SCAN+rVV10", "starting_structure": "a measured one from the Crystallography Open Database"}, "ground_state": {"method": "r²SCAN+rVV10", "program": "dft", "energy_above_hull_meV_per_atom": 0, "magnetic_order": "none"}, "notes_on_the_results": {"notes": ["The long polar waves need the crystal's Born charges, which couldn't be had. The response to a field didn't converge with the k-points.", "The remaining notes are on the crystal's structure and ground state.", "Learned potentials relaxed some other structures of this formula and put them higher, and DFT didn't calculate them, so one may still be lower."]}, "run_times": {"this_calculation": ["r²SCAN single point (8 atoms, 147 k-points): 21 s on 4 vCPUs (Intel Xeon).", "r²SCAN DFPT permittivity and Born charges with their ground state (8 atoms, 147 k-points, 320-point k-mesh for the field's response in a reduced basis): 4.3 min on 16 vCPUs (Intel Xeon).", "r²SCAN DFPT permittivity and Born charges with their ground state (8 atoms, 800 k-points, 1,920-point k-mesh for the field's response in a reduced basis): 15 min on 32 vCPUs (Intel Xeon).", "The learned potential PET-OMAD, relaxation, and quasi-harmonic phonons in supercells (8-atom unit cell): 77 s on 4 vCPUs (Intel Xeon).", "r²SCAN+rVV10 single point, 7 runs (8 atoms, 147 k-points): 39 to 58 s each on 4 vCPUs (Intel Xeon), summing to 5.8 min.", "r²SCAN+rVV10 single point with band energies, 7 runs (8 atoms, 5×5×5 k-mesh, bands at 31 k-points): 42 to 87 s each on 4 vCPUs (Intel Xeon), summing to 8.2 min.", "The learned potential PET-MAD, relaxation, and quasi-harmonic phonons in supercells (8-atom unit cell): 2.0 min on 4 vCPUs (Intel Xeon).", "Together these used 10 vCPU-hours."]}}